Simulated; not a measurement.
{"molecule": "PFCl", "what": "The cross section and rate for the ionisation of chlorofluorophosphorus by electrons, with its polarisability, in the gas", "formula": "ClFP", "about": "Each species is calculated as one molecule in vacuum, in its lowest form found. Molecules are chosen to fill series, and some have never been made.", "series": ["The ions of MFCl, in the gas", "The ions of PClX, in the gas", "The ions of PFX, in the gas", "The ions of PFₙCl, in the gas", "The ions of PF₂₋ₙClₙ, in the gas", "The ions of PFClₙ, in the gas"], "method": {"structure": "The lowest form found of the neutral, a doublet, from starts that the learned potential OrbMol-v2 proposed. It was relaxed in ωB97X-D3(BJ), in PySCF.", "cross_section": "The binary-encounter-Bethe (BEB) model of Kim and Rudd (Phys. Rev. A 50, 3954), a formula with no fitted constant, on the binding and kinetic energies of Hartree–Fock orbitals from PySCF 2.15.1. Those are in def2-TZVP. The level with the largest share (94%) of the orbital that ωB97X-D3(BJ)'s ion lacks is moved to ωB97M-V's vertical ionisation energy, as is any that lies above that, and the others keep Hartree–Fock's energies, which are often too deep. The rates depend strongly on those levels, so they're rougher than the peak. It's the total over all the ions that a collision gives, but leaves out excitation followed by autoionisation. Orbitals of like energies are listed together. Atoms beyond Ne have that basis uncontracted, and SBKJC core potentials, after Huo and Kim (Chem. Phys. Lett. 319, 576). Ionisation from those cores is left out.", "on_G₀W₀'s_levels": "The same sum, on ωB97X-D3(BJ)'s orbitals in that basis, with their binding energies from PySCF's G₀W₀ (density-fitted, by analytic continuation), and with no level moved. Each estimates a band of the photoelectron spectrum, without spin–orbit coupling, though beyond about 20 eV a real band often breaks up into satellites. Levels that DFT puts deeper than 40 eV only keep DFT's energies, and are marked so. A level's make-up is Löwdin's, in the free atoms' orbitals. Each spin has levels of its own, which only roughly stand for the ion's multiplets.", "dipole_and_polarisability": "ωB97M-V without its VV10 term, in PySCF, with all electrons in x2c-TZVPPall and diffuse functions. The polarisability is the electronic part alone, from the dipole in small static fields."}, "checks_against_measurements": ["On 13 measured peak cross sections of main-group molecules (etchants, CO2 and halides of Si, Ga, Ge and Sn), BEB on Hartree–Fock's levels is off by a mean of 1.54 Å² (20.6%), and it misses the limits that were set beforehand (20% in values, 50% in their differences, and 85% of those with the right sign). Its mean signed error is -9.8%, and its largest is 3.71 Å². Its differences between related molecules are 38% off, and 10 of the 11 that are clearly not zero have the right sign. On those 13, BEB on G₀W₀'s levels is off by 22.7%, and misses the limits too. On 7 more (alcohols, oxides of nitrogen and C2H2), which are too few to judge, the two are off by 12.5% and 20.6%, or 16.1% and 19.5% with a rough value for SiMe4.", "The rates, and the cross sections away from the peak, aren't checked.", "On 240 measured photoelectron bands up to 20 eV, of 50 small closed-shell molecules with no metal (matched in order), G₀W₀ is off by a mean of 0.24 eV (1.6%) and at most 1.0 eV, which passes the limit of 3% that was set beforehand. On 58 measured first bands of closed shells, many with heavy atoms, G₀W₀ is off by a mean of 0.15 eV (1.3%) and at most 0.5 eV, which passes the limit of 3% that was set beforehand. Radicals' aren't checked.", "On 16 measured polarisabilities (of hydrides, halides, three metallocenes and OsO4), ωB97M-V is off by a mean of 0.31 Å³ (3.6%), which passes the limit of 6% that was set beforehand, as do its trends. It had no case like this one, so this counts as unchecked."], "vertical_ionisation_energy_eV": {"ωB97M-V": 8.8, "PBE0-D3(BJ)": 9.05, "r²SCAN-D4": 8.99, "B2GP-PLYP-D3(BJ)": 8.92, "CCSD(T)": 8.89}, "Hartree–Fock_orbitals_[binding_eV,kinetic_eV,electrons]": [[9.9, 25.5, 1, "moved to the ionisation energy"], [12.2, 25.0, 1], [12.9, 26.7, 1], [13.3, 23.1, 1], [13.6, 27.1, 2], [14.4, 24.1, 1], [17.5, 36.5, 1], [18.3, 46.5, 1], [18.6, 78.7, 1], [19.3, 75.1, 2], [19.7, 77.6, 1], [22.5, 56.6, 1], [23.5, 46.5, 1], [30.9, 14.7, 2], [44.4, 100.7, 2], [716.4, 1013.4, 2]], "BEB_cross_section_Å²": {"10 eV": 0.125, "12 eV": 0.331, "15 eV": 0.973, "20 eV": 2.39, "30 eV": 4.58, "50 eV": 6.46, "70 eV": 6.91, "100 eV": 6.78, "200 eV": 5.46, "500 eV": 3.25, "1000 eV": 1.98}, "its_peak": {"eV": 77, "Å²": 6.93}, "BEB_rate_coefficient_for_Maxwellian_electrons_m³_per_s": {"kT = 2 eV": {"value": 2e-16, "with_the_methods'_highest_and_lowest_ionisation_energies": [1.7e-16, 2e-16]}, "kT = 3 eV": {"value": 1.4e-15, "with_the_methods'_highest_and_lowest_ionisation_energies": [1.3e-15, 1.4e-15]}, "kT = 5 eV": {"value": 9e-15, "with_the_methods'_highest_and_lowest_ionisation_energies": [8.6e-15, 9e-15]}, "kT = 10 eV": {"value": 4.6e-14, "with_the_methods'_highest_and_lowest_ionisation_energies": [4.6e-14, 4.6e-14]}}, "on_G₀W₀'s_levels": {"G₀W₀_levels_[binding_eV,kinetic_eV,electrons,make-up]": [[9.1, 27.4, 1, "74% P 3p"], [12.0, 28.6, 1, "41% Cl 3p, 26% P 3s"], [12.5, 28.7, 1, "58% Cl 3p"], [12.8, 25.0, 1, "89% Cl 3p"], [13.0, 32.0, 2, "73% Cl 3p"], [13.4, 26.4, 1, "81% Cl 3p"], [16.4, 55.4, 1, "54% F 2p, 20% Cl 3p"], [16.5, 75.8, 1, "89% F 2p"], [16.9, 61.7, 2, "64% F 2p"], [17.1, 74.3, 1, "85% F 2p"], [17.2, 57.1, 1, "55% F 2p, 24% Cl 3p"], [20.4, 48.9, 1, "45% F 2p, 30% P 3s"], [21.1, 43.0, 1, "37% F 2p, 37% P 3s"], [26.4, 15.1, 2, "78% Cl 3s"], [38.3, 100.2, 2, "84% F 2s"], [674.7, 1012.9, 2, "100% F 1s", "DFT's"]], "BEB_cross_section_Å²": {"10 eV": 0.0875, "12 eV": 0.275, "15 eV": 1.05, "20 eV": 2.64, "30 eV": 5.05, "50 eV": 7.08, "70 eV": 7.55, "100 eV": 7.4, "200 eV": 5.95, "500 eV": 3.53, "1000 eV": 2.15}, "its_peak": {"eV": 76, "Å²": 7.57}, "BEB_rate_coefficient_for_Maxwellian_electrons_m³_per_s": {"kT = 2 eV": 1.9e-16, "kT = 3 eV": 1.5e-15, "kT = 5 eV": 9.6e-15, "kT = 10 eV": 5.1e-14}, "agreement": "Its first level, at 9.05 eV, is 3% above ωB97M-V's vertical ionisation energy. Its peak is 9% above that on Hartree–Fock's levels, and its rate at kT = 3 eV is 2% above theirs."}, "in_ωB97M-V": {"dipole_moment_D": 0.87, "mean_polarisability_Å³": 6.06}, "atoms_in_ωB97X-D3(BJ)_Å": "P 0.000 0.000 0.000; F -0.445 -0.262 1.507; Cl 1.684 -1.123 -0.081", "run_times": ["ωB97X-D3(BJ) relaxations of a neutral species, with its vibrations, and its single points in four functionals and with spin–orbit coupling, and its ions at that structure, its Hartree–Fock orbitals and its dipole in small fields, in PySCF (3 atoms): 282 s on 4 vCPUs (AMD EPYC).", "ωB97X-D3(BJ) single points of a neutral and its cation, with the neutral's Hartree–Fock orbitals and G0W0 levels, in PySCF (3 atoms): 21 s on 4 vCPUs (AMD EPYC)."]}